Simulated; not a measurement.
{"formula": "Mg2Sn", "space_group": "Fm-3m", "property": "the elastic constants, and the bulk, shear and Young's moduli", "method": {"name": "small strains, starting from the crystal as relaxed in vdW-DF3-opt2", "program": "VASP 6.6.1", "run_in": "vdW-DF3-opt2", "as_run": ["VASP strained the relaxed crystal, in vdW-DF3-opt2."], "in_general": "The cell is strained slightly along each independent direction, its atoms are relaxed, and the elastic constants are read from the stresses, in the ground state's own method and magnetic order. The moduli are Hill's means for a dense polycrystal at 0 K. They say how a perfect crystal gives at first, and nothing of when it yields or breaks. Our DFT code, VASP or ABINIT gives the forces and stresses, and our own scripts fit the constants to them. Outside our DFT code they also relax the atoms, and they correct VASP's stress for its cutoff."}, "notes": ["VASP strained the relaxed crystal, in vdW-DF3-opt2."], "values": {"bulk_modulus_in_GPa": 42, "shear_modulus_in_GPa": 29, "Young's_modulus_in_GPa": 71}, "structure": {"cell": {"a": 6.767}, "sites": [["Mg", "8c", 0.25, 0.25, 0.25], ["Sn", "4a", 0, 0, 0]], "relaxed_in": "vdW-DF3-opt2", "starting_structure": "a measured one from the Crystallography Open Database"}, "notes_on_the_results": {"notes": ["Elastic constants in GPa (atoms relaxed under strains of about 2%): C₁₁ = 74.3, C₁₂ = 25.8, C₄₄ = 32.6.", "A polycrystal, by Hill's mean: bulk modulus 42.0 GPa, shear modulus 29.0 GPa, Young's modulus 70.6 GPa, Poisson's ratio 0.22."]}, "run_times": {"this_calculation": ["The learned potential PET-OMat, finite-difference Hessian to precondition DFT's relaxation, 2 runs (3 atoms): 11 s each on 4 vCPUs (AMD EPYC).", "VASP, vdW-DF3-opt2 relaxation in a fixed cell for the elastic constants, 2 runs (3 atoms, 16×16×16 k-mesh): 3.7 min (2 steps) and 7.9 min (3 steps) on 16 vCPUs.", "Together these used 3.1 vCPU-hours."]}}